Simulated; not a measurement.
{"formula": "K2Hg(NO3)2", "space_group": "C2/m", "property": "relaxed structure and formation energy", "method": {"name": "r²SCAN", "program": "dft", "known_error": "On layered and molecular crystals in our tests, it missed measured formation enthalpies by 0.09 eV per atom on average, and without dispersion forces made volumes 4% too large. Its competing phases and elements may have used any of our builds. Put on one zero, their energies agreed within 0.13 meV per atom in nine of ten, but about one magnetic run in fifty ended in another state."}, "notes": ["A learned potential took the relaxation's first steps, and DFT finished it. No distortion of lower symmetry was looked for, except any that an order of spins or orbitals brings, so the crystal may be unstable against one.", "The values with spin–orbit coupling rest on a further run, with no atom moved. All the others leave it out.", "The hull is built from a list of measured and predicted phases of these elements, in the same method. Most of those were relaxed by a learned potential and then loosely by DFT, which in a few left the potential's cell as it was.", "A label such as O1 counts that element's sites, in the structure's order.", "The formation energy is relative to bcc K, solid Hg, N₂ molecules and O₂ molecules.", "Our list of phases has no other structure of this formula, so none was compared.", "The gap in r²SCAN is typically 20 to 30% too narrow, by our tests."], "values": {"formation_energy_eV_per_atom": -0.9, "energy_above_hull_meV_per_atom": 62, "cohesive_energy_eV_per_atom": 3.52, "band_gap_eV": 3.41, "gap_is_direct": false, "least_direct_gap_eV": 3.63, "density_g_per_cm3": 3.07, "volume_Å3_per_atom": 19.84, "magnetic_order": "none", "formation_energy_with_spin_orbit_eV_per_atom": -0.892, "band_gap_with_spin_orbit_eV": 3.4, "least_direct_gap_with_spin_orbit_eV": 3.61, "dimensions_of_bonding": 2, "is_polar": false, "nearest_neighbours_Å": {"N–O": 1.25, "K–O": 2.8, "Hg–O": 3.34}, "neighbours": {"K": "8 O at 2.80 to 2.89 Å, 1 K at 3.70 Å and 1 Hg at 3.98 Å", "Hg": "6 O (4 at 3.34 and 2 at 3.72 Å) and 2 K at 3.98 Å [4 more O at 4.01 Å]", "N": "3 O (1 at 1.25 and 2 at 1.26 Å)", "O1": "1 N at 1.25 Å, 2 K at 2.80 Å and 1 Hg at 3.72 Å", "O2": "1 N at 1.26 Å, 3 K (1 at 2.83, 1 at 2.87 and 1 at 2.89 Å) and 1 Hg at 3.34 Å"}, "shortest_distances_of_other_pairs_Å": {"K–N": 3.2, "Hg–N": 3.88}, "lowest_mixture_of_other_formulas": [{"formula": "KNO3", "space_group": "Pnma", "share_of_atoms": 0.909, "formation_energy_eV_per_atom": -1.059, "structure_is_from": "the Materials Project"}, {"formula": "Hg", "share_of_atoms": 0.091}], "energy_above_that_mixture_meV_per_atom": 62}, "structure": {"cell": {"a": 10.108, "b": 5.266, "c": 8.66, "beta": 108.79}, "sites": [["K", "4i", 0.1775, 0, 0.6512], ["Hg", "2a", 0, 0, 0], ["N", "4i", 0.5006, 0, 0.3289], ["O", "4i", 0.3704, 0, 0.2698], ["O", "8j", 0.0664, 0.2934, 0.3583]], "relaxed_in": "r²SCAN", "before_relaxation": {"source": "a calculated one from the Alexandria database", "space_group": "C2/m", "cell": {"a": 10.415, "b": 5.366, "c": 8.73, "beta": 112.99}, "sites": [["K", "4i", 0.1854, 0, 0.6565], ["Hg", "2a", 0, 0, 0], ["N", "4i", 0.4939, 0, 0.3217], ["O", "4i", 0.3618, 0, 0.264], ["O", "8j", 0.0605, 0.2947, 0.35]]}}, "notes_on_the_results": {"notes": ["Through its 6 O, Hg shares corners with 6 N. Through its 3 O, N shares corners with 3 Hg. That count leaves out K.", "The strongest bonds, judged by their lengths, form layers and single Hg atoms, and the shortest contact between those is Hg–O at 3.34 Å.", "No moments survive from a start with parallel spins.", "The band gap is indirect, from a point near k = (0.02, 0.52, −0.49) to the zone-boundary point k = (1, 0, −0.5). The least direct gap lies at the zone-boundary point k = (1, 0, −0.5). Here k is in the reciprocal axes of the conventional cell."]}, "run_times": {"relaxation_and_ground_state": ["The learned potential PET-MAD, first guess at the structure, which DFT may not use (11 atoms): 16 s on 4 vCPUs (AMD EPYC).", "r²SCAN single point, 2 runs (11 atoms): 6 s (30 k-points) and 18 s (48 k-points, spin-polarised) on 4 vCPUs (Intel Xeon).", "r²SCAN relaxation (11 atoms, 48 k-points, 10 steps): 41 s on 4 vCPUs (Intel Xeon).", "r²SCAN relaxation, 2 runs (11 atoms, 2 steps): 5 s (64 k-points) and 10 s (192 k-points) on 16 vCPUs (Intel Xeon).", "r²SCAN single point with band energies (11 atoms, 64 k-points, bands at 98 k-points): 9 s on 16 vCPUs (Intel Xeon).", "r²SCAN single point with band energies, 2 runs (11 atoms, 64 k-points): 20 s (bands at 25 k-points) and 24 s (bands at 39 k-points) on 4 vCPUs (Intel Xeon).", "r²SCAN+SOC single point with band energies (11 atoms, 30 k-points, bands at 13 k-points): 7 s on 16 vCPUs (Intel Xeon).", "Together these used 17 vCPU-minutes."]}}